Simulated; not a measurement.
{"title": "The resistivity that dilute Hf adds to Cu", "method": "Plane-wave PAW DFT in our DFT code, at 570 eV with a Fermi–Dirac smearing of 0.1 eV. In a small cell of 64 sites, r²SCAN relaxed each defect from one or more shaken starts with no symmetry, and the lowest end was searched for lower electronic and magnetic states in each functional but LAK, which is run without spin, and only where r²SCAN finds no moment. A moment that gains under 0.01 eV is dropped. That form, and up to two within 0.2 eV of it, were then relaxed with their symmetry held in a large cell of 216 sites at the crystal's own lattice, which chose between them. The resistivity is that of a lone defect in the infinite metal, to all orders in the large cell's self-consistent potential (on 4×4×4 k-points), and is averaged over its equivalent sites and orientations. One at.% is one defect for each 100 of the crystal's atoms. PBEsol, RPBE and LAK take the same structure, scaled to their own volume of the crystal. It's the cold, dilute limit, with no phonons, clusters or Kondo effect, and with no spin–orbit coupling unless that is named.", "our tests": "In our r²SCAN tests on about ten symmetric defects in six good metals, a denser mesh or a smearing of 0.04 eV changed the resistivity by at most 2%, and a cell of half the size by at most 4% (or 5% for one very weak scatterer). On 28 impurities' places, about twice as many fresh starts of the same kinds found nothing lower by more than about 0.01 eV, but other kinds of start often did. The functionals' spread is no bound on the error. Where H, B, C, N, O, F, P, S, Cl or Ar stands for a host atom, it was also searched from farther off that site. That found a lower form or pair at about one site in five, as their records say. Other guests had that search only in a few roomy hosts. About 600 of the searched sites also had a wider search in VASP, which led to a still lower form or pair at about 4% of them, so some of the rest probably have one too.", "lab check": "This method passed its lab check on elemental metals. The main method differed from the measured residual resistivities of 67 solutes and vacancies, in 12 elemental metals, by 30% on average, where our limit for passing is 35%. The 6 vacancies were off by a factor of 1.6 on average (5 too high), and the 12 solutes in cobalt by a factor of 1.6 on average (11 too low). The worst was a magnetic solute, too low by a factor of 4.9 in r²SCAN, but within a quarter in three other functionals. The main method differed from 6 less certain values, among them Ru's only two, by a factor of 2.3 on average. We found no measurement for Rh, Ir or a compound.", "host": {"formula": "Cu", "structure": "fcc", "space group": "Fm-3m (225)", "a, b and c in r²SCAN, Å": [3.576, 3.576, 3.576]}, "defects": [{"defect": "Hf on the Cu site", "the added resistivity in the dilute limit, in µΩ·cm per at.%, as a mean over directions": {"r²SCAN": 10.4, "PBEsol": 10.6, "RPBE": 10.1, "LAK": 9.96}, "the methods' range, as % of their mean": 6, "that resistivity from the small cell, in r²SCAN": {"relaxed": 10.9, "with the host's atoms left on their sites": 11.2, "relaxed, with spin–orbit coupling": 10.8}, "the relaxed defect, in r²SCAN": {"nearest atoms' distances from it, Å (and those of their sites in the perfect crystal)": ["12 Cu at 2.62 (2.53)"], "largest move of a host atom, Å": 0.09, "swelling of the crystal at a fixed number of sites, Å³, from the stress": 11.1, "Bader charge, e": 1.55}, "search": {"starts": 1}}], "series": ["The resistivity of Hf in place of an atom in conductors for wiring", "The resistivity of foreign atoms on the Cu site of Cu"], "structures, in r²SCAN": {"crystal": {"primitive vectors, Å": [[0.0, 1.7879, 1.7879], [1.7879, 0.0, 1.7879], [1.7879, 1.7879, 0.0]], "atoms, Å": ["Cu 0 0 0"], "supercell, in primitive vectors": [[6, 0, 0], [0, 6, 0], [0, 0, 6]]}, "Hf on the Cu site": {"place in the crystal, Å": [0.0, 0.0, 0.0], "nearest atoms, from there": ["Hf 0 0 0", "Cu 1.854 1.854 0", "Cu -1.854 -1.854 0", "Cu 1.854 0 1.854", "Cu 0 -1.854 1.854", "Cu -1.854 0 -1.854", "Cu 0 1.854 -1.854", "Cu 0 1.854 1.854", "Cu -1.854 0 1.854", "Cu -1.854 1.854 0", "Cu 0 -1.854 -1.854", "Cu 1.854 0 -1.854", "Cu 1.854 -1.854 0", "Cu 0 0 3.563", "Cu 0 3.563 0", "Cu -3.563 0 0", "Cu 3.563 0 0", "Cu 0 -3.563 0", "Cu 0 0 -3.563"]}}, "run_times": ["r²SCAN relaxation of the perfect crystal in our DFT code (1 atoms): 4 s on 8 vCPUs (AMD EPYC).", "r²SCAN relaxations from several starts, without symmetry, in our DFT code (64 atoms): 608 s on 16 vCPUs (AMD EPYC).", "r²SCAN search for lower electronic states in our DFT code (64 atoms): 394 s on 16 vCPUs (AMD EPYC).", "PBEsol stresses of the perfect crystal, for its volume, in our DFT code (1 atoms): 5 s on 8 vCPUs (AMD EPYC).", "PBEsol search for lower electronic states in our DFT code (64 atoms): 129 s on 16 vCPUs (AMD EPYC).", "RPBE stresses of the perfect crystal, for its volume, in our DFT code (1 atoms): 6 s on 8 vCPUs (AMD EPYC).", "RPBE search for lower electronic states in our DFT code (64 atoms): 146 s on 16 vCPUs (AMD EPYC).", "r²SCAN relaxation in our DFT code (216 atoms): 108 s on 16 vCPUs (AMD EPYC).", "r²SCAN residual resistivity in our DFT code, 3 runs (64 to 216 atoms): 43 to 331 s each on 16 vCPUs (AMD EPYC).", "PBEsol residual resistivity in our DFT code (216 atoms): 256 s on 16 vCPUs (AMD EPYC).", "RPBE residual resistivity in our DFT code (216 atoms): 296 s on 16 vCPUs (AMD EPYC).", "LAK stresses of the perfect crystal, for its volume, in our DFT code (1 atoms): 6 s on 8 vCPUs (AMD EPYC).", "LAK residual resistivity in our DFT code (216 atoms): 345 s on 16 vCPUs (AMD EPYC).", "r²SCAN+SOC residual resistivity in our DFT code (64 atoms): 254 s on 16 vCPUs (AMD EPYC).", "r²SCAN single point on the perfect supercell in our DFT code, 2 runs (64 to 216 atoms): 12 to 35 s each on 16 vCPUs (AMD EPYC).", "PBEsol single point on the perfect supercell in our DFT code (216 atoms): 30 s on 16 vCPUs (AMD EPYC).", "RPBE single point on the perfect supercell in our DFT code (216 atoms): 32 s on 16 vCPUs (AMD EPYC).", "r²SCAN stresses of the perfect crystal, for its volume, in our DFT code (1 atoms): 7 s on 8 vCPUs (AMD EPYC)."]}